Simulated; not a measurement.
{"formula": "K3Pu(BO3)2", "space_group": "C2/m", "property": "magnetic ground state among collinear orders", "method": {"name": "r²SCAN+U (U = 1 eV on Pu)", "program": "dft", "known_error": "Our tests don't give its error for the magnetic order of a compound of Np or Pu, and it can choose the wrong order, or give one to a crystal that really has none."}, "notes": ["The moments are spins alone, and a site's is that within a sphere whose radius is about 0.4 of its atom's shortest bond.", "The values with spin–orbit coupling rest on a further run, with no atom moved and the spins started along c. All the others leave it out. A small change in an actinide's spin doesn't show that the coupling matters little.", "The moments on plutonium are the spins alone, without the orbital moment, which opposes the spin and is usually as large or larger. The real moments on plutonium, and their order, may be quite different, or they may vanish. With five 5f electrons plutonium's real moment is about 1 μB at most, and with six it is zero, so a larger spin here doesn't mean a larger real moment.", "With spin–orbit coupling a gap in r²SCAN+U is usually too narrow, so it needn't be nearer the real one than the gap without."], "caution": "Some of these results are doubtful; see the notes after them.", "structure": {"cell": {"a": 9.664, "b": 5.613, "c": 6.835, "beta": 96.85}, "sites": [["K", "2a", 0, 0, 0], ["K", "4i", 0.3368, 0, 0.7605], ["Pu", "2c", 0, 0, 0.5], ["B", "4i", 0.3351, 0, 0.2877], ["O", "4i", 0.1979, 0, 0.3262], ["O", "8j", 0.0958, 0.2868, 0.7322]], "relaxed_in": "r²SCAN+U (U = 1 eV on Pu)", "starting_structure": "a calculated one from the Alexandria database"}, "values": {"magnetic_order": "ferromagnetic", "kind_of_order_is_decided_in_this_method": false, "net_moment_μB_per_formula_unit": 5.0, "magnetisation_T": 0.32, "site_moments_μB": {"Pu": 4.44}, "with_spin_orbit": {"sizes_of_spin_moments_μB": {"Pu": 4.29}, "net_spin_moment_μB_per_formula_unit": 4.86}, "without_it_on_the_same_k_points": {"sizes_of_spin_moments_μB": {"Pu": 4.44}, "net_spin_moment_μB_per_formula_unit": 5.0}, "list_of_orders": [{"order": "parallel spins", "energy_meV_per_magnetic_atom": 0}, {"order": "spins opposed in none of the Pu–Pu pairs at 5.59 Å and all at 6.84 Å", "energy_meV_per_magnetic_atom": 0.0}, {"order": "spins opposed in half of the Pu–Pu pairs at 5.59 Å and none at 6.84 Å", "energy_meV_per_magnetic_atom": 0.3}, {"order": "spins opposed in half of the Pu–Pu pairs at 5.59 Å and all at 6.84 Å", "energy_meV_per_magnetic_atom": 0.4}, {"order": "spins opposed in all of the Pu–Pu pairs at 5.59 Å and none at 6.84 Å", "energy_meV_per_magnetic_atom": 0.9}]}, "ground_state": {"method": "r²SCAN+U", "program": "dft", "energy_above_hull_meV_per_atom": 0}, "notes_on_the_results": {"notes": ["By their coarse meshes of k-points, the list's energies can be several meV off.", "The lowest orders that were compared lie within 1 meV per magnetic atom of each other, so in this method the crystal would order only below about 10 K, if at all, unless other pairs of spins couple more strongly.", "The crystal's relaxation began in space group P-3m1 with 12 atoms in the primitive cell, and didn't keep that symmetry.", "The magnetic order is undecided, since the lowest states are too close to rank with confidence. One of them has opposed spins and no net moment, and the values are for another.", "This is the lowest state found from ten collinear starts. The list's distances and energies, per Pu, are from rougher runs with fewer k-points, on the structure relaxed from parallel spins. With the full k-points, and relaxed only where that promised a gain, the best other state lies within 0.1 meV per Pu of it. The gap depends on the order: in r²SCAN+U and on the same k-points, another state, with opposed spins and no net moment, has a gap that is 0.08 eV wider. The list leaves out further states, from +0.9 up.", "The electrons with a U may settle in several states, and this is the lowest that a search found in this cell. The orbitals with a U have less symmetry than the starting structure, and the atoms were free to follow. An order of f orbitals can distort a crystal far more here than it really does."]}}